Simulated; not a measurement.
{"property": "capture of carriers at a defect's level", "host": "wurtzite AlN", "formula": "AlN", "space_group": "P6_3mc", "defect": "Li on a site of Al next to a vacancy of N", "symbol": "Li_Al–v_N", "level": "(0/-1)", "series": ["Capture at the levels of Li_Al–v_N in wurtzite AlN", "Capture at the (0/-1) level of Li_Al in wurtzite AlN, alone and with a neighbouring defect", "Capture at the (0/-1) level of v_N in wurtzite AlN, alone and with a neighbouring defect"], "method": "Every value is calculated by DFT, and not measured, in our plane-wave PAW DFT code. Each is under its method's name: the screened hybrid HSE06; DD-r²SCAN, which is r²SCAN with a share of 1/ε∞ = 0.236 of unscreened exact exchange; the middle-range hybrid HISS; or plain r²SCAN, whose gap is too narrow. The cell has 160 sites, on r²SCAN's lattice, with one mean-value k-point and smooth cutoffs centred on 480 eV (HSE06 and HISS) and 510 eV (DD-r²SCAN and r²SCAN). Each charge's start came from a search of many sites, shapes and spins in r²SCAN and HSE06, on an earlier build. HSE06 relaxed those starts. To find two states that a downhill path joins, one charge's structure is then given the other charge and relaxed. Each method relaxed both states at those spins, and followed each along the line through the minima, with closed shells kept unpolarised. Lower electronic states were searched for at both minima's structures, and not at the other points. The points take a looser SCF tolerance than the default, which moved a test's energy by under 0.2 meV. Where the carrier leaves its orbital on the defect, the difference of the two curves is extended as a straight line. Levels have Kumagai and Oba's correction (Phys. Rev. B 89, 195205), and count from that method's own band edges. The ions beyond the cell are added, as a second vibration that a point charge displaces, to the relaxation energies, Huang–Rhys factors, light, barriers and cross-sections. Cross-sections follow Alkauskas, Yan and Van de Walle (Phys. Rev. B 90, 075202), on each method's anharmonic curves. All take HSE06's electron–phonon coupling with the bands within 26 meV of the edge, uncorrected for the cell's charge, and a point charge's Sommerfeld factor at HSE06's harmonic mean mass. That analysis is by our own code. There is no spin–orbit coupling, dispersion term, vibrational entropy or narrowing of the gap by vibrations.", "lab_check": {"result": "This kind missed most of the marks that were set before it was compared with measurements. Only its levels passed. The figures are HSE06's, mostly for Si, Ge and GaN, and no gate oxide or silicon nitride was checked.", "levels": "Passed in HSE06 and DD-r²SCAN, and missed in the other two. 55 of 57 were found, and missed by 0.13 eV on average (10% of the gap), and by up to 0.67. DD-r²SCAN's missed by 0.13, HISS's by 0.18 and r²SCAN's by 0.28. Differences within a host missed by 0.14 eV, which is 90% of their mean size, though those over 0.2 eV had the right sign in 93% of pairs. The only three in oxides (Ga₂O₃ and ZnO) were all about 0.4 eV too shallow (34 to 71% of their depth). HSE06's gaps of GaN and AlN are 8% too narrow, and the other hybrids' 5 to 16% too wide. Oxides' gaps may be further off.", "relaxation_energies": "Missed. 20 were too large by 0.17 eV on average (53% of the measured mean), as an offset and not a factor, and the other hybrids' were larger still. In GaN about 0.07 eV of that comes from how the measured ones are defined. Changes within a host were good to 28%, and those over 0.1 eV had the right sign in 96% of pairs. Ten phonon energies were 37% too low, largely as they leave out the ions beyond the cell.", "light": "Missed. All 16 energies were too low, by 0.45 eV on average (17%; DD-r²SCAN's missed by 12% and HISS's by 11%) and by up to 1.3 in ZnO, though changes over 0.2 eV within a host all had the right sign. Ten widths in GaN were within 11% on average, but their order was unreliable.", "cross_sections": "Missed badly. 30 of 44 got a value. The 16 that release under three times their relaxation energy were off by a median factor of 10, and by up to 10⁵. The other 14 were off by a median factor of about 6,000, and by up to 10¹⁰ or more, nearly all too low, as were all 7 at attractive centres.", "barriers": "Missed. The cross-sections' own had a value for only 11, which missed by 0.02 eV on average, or as much as their size. Of the 16 classical barriers on the curves, 8 were under 0.1 eV, and the rest were 0.12 to 2.3 eV. So a high barrier or a small cross-section here doesn't show that the real capture is slow."}, "known_error": "A random sample, of 69 levels of 25 defects, was repeated in HSE06 in a cell about twice as large, at one k-point. In gaps over 2 eV the levels moved by 0.3% of the gap on average, the relaxation energies by 1.5% of their mean and the barriers by 5% of theirs. In narrower gaps those were 1.3%, 7% and 27%, the last mostly in a few cases. Cross-sections typically moved under twofold, but at worst by over 10⁵ (in Ge). By the later, fuller set of those repeats, about one in nine distances between the minima, and one in seven Huang–Rhys factors, moved by 10% or more. Searching 26 crossings in all coordinates changed their barriers by about 20% of their mean, and lowered 5 by over 0.1 eV. In a small cell, VASP's HSE06 repeated 172 sums of the two relaxation energies to 0.3% of their mean in the wider gaps, and to 0.5% in the narrower. In one more it ended in another electronic state, and was 55% higher. A barrier that rests on an extended curve is rough. Searching 61 defects again, with three times the random moves, found a lower state at 7 of their 183 stable charges (4%).", "definitions": "Q is the mass-weighted distance along the straight line from the higher charge's minimum (x = 0) to the lower's (x = 1). A charge's relaxation energy is its energy at the other's structure above its own minimum. Its phonon energy is from the cell's curvature along Q about that minimum, and its Huang–Rhys factor counts the phonons in its relaxation. A barrier on the curves is the least classical energy at which the two states meet, with the carrier at its band's edge. Tunnelling or a crossing off the line can make a real activation energy far lower, and a repulsive centre's field adds to it. Marcus's is (released − λ)²/4λ, for the mean relaxation energy λ, where the two are within twofold. A capture is inverted if it releases more than the final charge's relaxation energy. Light's energies are vertical ones, between the level and that band's edge. They're given where they lie in the gap and both charges keep the carrier on the defect, and don't show that it glows. A width is at half height, for a Gaussian. It takes one vibration along the line for all those in the cell, and so is narrower than they would give wherever soft and stiff ones both take part. A cross-section is for direct capture by many phonons alone, into one final structure, and is the coefficient over √(3kT/m), with the density-of-states mass. It leaves out capture through excited or hydrogen-like states, other vibrations, Auger capture and light, so a real one can be far larger. The carrier is taken to be in its band, though many oxides trap holes by themselves. A host's atom between the sites, with an empty site beside it, has sometimes just swung aside by about 1 Å, with its bonds whole. A small v is a vacancy.", "band_gap_eV": {"HSE06": 5.59, "DD-r²SCAN": 6.65, "HISS": 6.62, "r²SCAN": 4.91}, "level_above_valence_band_eV": {"HSE06": 2.06, "DD-r²SCAN": 2.66, "HISS": 2.62, "r²SCAN": 1.55}, "distance_between_the_minima_u½Å": {"HSE06": 2.29, "DD-r²SCAN": 2.3, "HISS": 2.36, "r²SCAN": 2.19}, "longest_move_of_an_atom_Å": {"HSE06": 0.32, "DD-r²SCAN": 0.32, "HISS": 0.33, "r²SCAN": 0.3}, "part_of_each_relaxation_energy_from_ions_beyond_the_cell_eV": 0.2, "states": [{"charge": 0, "net_spin_μB": 1, "structure_in_HSE06": "One Li lies on a 4-fold site of Al, with 3 N at 1.94 to 1.96 Å. A 4-fold site of N is empty, 2.12 Å from the Li.", "relaxation_energy_eV": {"HSE06": 1.08, "DD-r²SCAN": 1.15, "HISS": 1.21, "r²SCAN": 1.0}, "phonon_energy_meV": {"HSE06": 36, "DD-r²SCAN": 36, "HISS": 37, "r²SCAN": 36}, "Huang_Rhys_factor": {"HSE06": 27.0, "DD-r²SCAN": 28.0, "HISS": 29.0, "r²SCAN": 24.0}}, {"charge": -1, "net_spin_μB": 0, "structure_in_HSE06": "One Li lies on a 4-fold site of Al, with 3 N at 1.96 to 1.99 Å. A 4-fold site of N is empty, 2.05 Å from the Li.", "relaxation_energy_eV": {"HSE06": 1.21, "DD-r²SCAN": 1.24, "HISS": 1.29, "r²SCAN": 1.15}, "phonon_energy_meV": {"HSE06": 44, "DD-r²SCAN": 44, "HISS": 44, "r²SCAN": 44}, "Huang_Rhys_factor": {"HSE06": 25.0, "DD-r²SCAN": 25.0, "HISS": 27.0, "r²SCAN": 23.0}}], "electron_capture": {"reaction": "Li_Al–v_N(0) + e⁻ → Li_Al–v_N(-1)", "centre": "neutral", "energy_released_eV": {"HSE06": 3.53, "DD-r²SCAN": 3.98, "HISS": 4.0, "r²SCAN": 3.35}, "Marcus's_barrier_eV": {"HSE06": 1.24, "DD-r²SCAN": 1.63, "HISS": 1.5, "r²SCAN": 1.21}, "emitted_light_eV": {"HSE06": 2.32, "DD-r²SCAN": 2.74, "HISS": 2.7, "r²SCAN": 2.2}, "its_width_at_0_K_eV": {"HSE06": 0.58, "DD-r²SCAN": 0.59, "HISS": 0.59, "r²SCAN": 0.57}, "absorbed_light_that_frees_the_carrier_eV": {"HSE06": 4.61, "DD-r²SCAN": 5.13, "HISS": 5.21, "r²SCAN": 4.35}, "direct_multiphonon_cross_section_at_300_K_cm²": {"HSE06": 2.1e-23, "DD-r²SCAN": "under 1e-24", "HISS": "under 1e-24", "r²SCAN": 9e-23}, "in_HSE06": {"coupling_eV_per_u½Å": 0.1, "coupling_taken_at": "Li_Al–v_N(-1)", "Sommerfeld_factor_at_300_K": 1.0, "coefficient_at_300_K_cm³_per_s": 4.5e-16, "cross_section_cm²": {"150 K": 1.2e-24, "450 K": 4.6e-22}, "its_activation_energy_near_300_K_eV": 0.17}}, "hole_capture": {"reaction": "Li_Al–v_N(-1) + h⁺ → Li_Al–v_N(0)", "centre": "attractive", "energy_released_eV": {"HSE06": 2.06, "DD-r²SCAN": 2.66, "HISS": 2.62, "r²SCAN": 1.55}, "barrier_rests_on_an_extended_curve_in": "HSE06, DD-r²SCAN, HISS and r²SCAN", "Marcus's_barrier_eV": {"HSE06": 0.18, "DD-r²SCAN": 0.45, "HISS": 0.37, "r²SCAN": 0.05}, "emitted_light_eV": {"HSE06": 0.98, "DD-r²SCAN": 1.52, "HISS": 1.41, "r²SCAN": 0.55}, "its_width_at_0_K_eV": {"HSE06": 0.54, "DD-r²SCAN": 0.57, "HISS": 0.58}, "absorbed_light_that_frees_the_carrier_eV": {"HSE06": 3.28, "DD-r²SCAN": 3.91, "HISS": 3.92, "r²SCAN": 2.7}, "doubts_on_the_cross_section": "With the coupling at Li_Al–v_N(-1) instead, HSE06 gives 1.3e-18 cm². An attractive centre often captures much faster through its hydrogen-like states.", "direct_multiphonon_cross_section_at_300_K_cm²": {"HSE06": 3.1e-17, "DD-r²SCAN": 1e-19, "HISS": 4.4e-19, "r²SCAN": 9.2e-16}, "its_range_among_the_hybrids_in_decades": 2.5, "in_HSE06": {"coupling_eV_per_u½Å": 0.006, "coupling_taken_at": "Li_Al–v_N(0)", "Sommerfeld_factor_at_300_K": 16.0, "coefficient_at_300_K_cm³_per_s": 2.9e-10, "cross_section_cm²": {"150 K": 3.1e-17, "450 K": 4.7e-17}, "its_activation_energy_near_300_K_eV": 0.02}}, "agreement_between_methods": {"the_level_lies": {"in the gap's lower half": "HSE06, DD-r²SCAN, HISS and r²SCAN"}, "the_lower_barrier_on_the_curves_is": {"the hole's": "HSE06, DD-r²SCAN, HISS and r²SCAN"}, "the_electron's_capture_is": {"inverted": "HSE06, DD-r²SCAN, HISS and r²SCAN"}, "the_hole's_capture_is": {"inverted": "HSE06, DD-r²SCAN, HISS and r²SCAN"}, "range_of_λ_among_the_hybrids_as_percent_of_its_mean": 9}, "atoms_in_HSE06": {"orbital_that_takes_the_carrier": "By Löwdin's projections at x = 0.5 and one k-point, which can make like atoms differ, it has 22% on Al2 (mostly p), 21% on Al1 (mostly p) and 17% on Al3 (mostly p), and 3% on the half of the atoms that is furthest from the defect.", "bonds_and_near_distances_that_change_most_Å_from_0_to_-1": ["Al1–Al3 3.450 → 3.024", "Al2–Al3 3.448 → 3.023", "Al1–Al2 3.358 → 3.043", "N8–Al3 1.823 → 1.876", "N7–Al3 1.836 → 1.886", "N6–Al3 1.834 → 1.884", "Al1–N5 1.850 → 1.899", "Al2–N4 1.850 → 1.898", "N9–Al2 1.841 → 1.889"], "shortest_distances_between_a_vacancy's_neighbours_Å": ["Al–Al 3.36 → 3.04 (3.11 in the perfect crystal)", "Al–Al 3.45 → 3.02 (3.07 in the perfect crystal)", "Al–Al 3.45 → 3.02 (3.07 in the perfect crystal)", "Al–Li 3.41 → 3.22 (3.11 in the perfect crystal)", "Al–Li 3.42 → 3.22 (3.11 in the perfect crystal)", "Li–Al 3.50 → 3.20 (3.07 in the perfect crystal)"], "columns": "atom | place at x = 0, in Å from the defect's middle | move to x = 1, in Å | moments at x = 0 and 1, in μB", "nearest_atoms": ["Li1 | -0.87 0.50 0.33 | 0.06 -0.04 -0.02 | 0.04 0.00", "N1 | -0.68 2.30 -0.36 | 0.00 0.01 0.00 | 0.01 0.00", "N2 | -2.33 -0.56 -0.36 | -0.01 0.00 0.00 | 0.01 0.00", "N3 | -0.67 0.39 2.29 | -0.01 0.00 0.01 | 0.01 0.00", "Al1 | 2.54 0.47 0.31 | -0.14 -0.10 -0.07 | 0.20 0.00", "Al2 | 0.87 -2.44 0.30 | 0.02 0.17 -0.07 | 0.21 0.00", "Al3 | 0.86 -0.50 -2.54 | 0.02 -0.01 0.32 | 0.14 0.00", "N4 | 0.88 -2.29 2.15 | 0.00 0.01 -0.02 | 0.03 0.00", "N5 | 2.42 0.39 2.15 | -0.01 -0.01 -0.02 | 0.03 0.00", "N6 | 2.43 0.40 -2.83 | -0.01 -0.01 0.01 | 0.03 0.00", "N7 | 0.87 -2.31 -2.83 | 0.01 0.01 0.01 | 0.03 0.00", "N8 | -0.70 0.40 -2.83 | 0.03 -0.02 0.03 | 0.01 0.00", "N9 | -0.68 -3.19 -0.34 | 0.01 0.02 0.00 | 0.02 0.00"]}, "curves_in_HSE06": {"columns": "x | Q in u½Å | the cell's energy in eV above its own minimum, of Li_Al–v_N(0) | of Li_Al–v_N(-1). Brackets mark a point that the curve leaves out, as one charge's electrons are changing their state there or before it, and a dash one that wasn't obtained.", "points": ["-1.94 | -4.45 | 2.627 | 6.460", "-1.41 | -3.23 | 1.396 | 4.666", "-0.90 | -2.06 | 0.583 | 3.130", "-0.41 | -0.94 | 0.128 | 1.878", "0.00 | 0.00 | 0.000 | 1.011", "0.25 | 0.57 | 0.051 | 0.593", "0.75 | 1.72 | 0.487 | 0.072", "1.00 | 2.29 | 0.883 | 0.000", "1.35 | 3.10 | (1.552) | 0.158", "1.68 | 3.86 | – | 0.621", "2.00 | 4.59 | – | 1.423", "2.32 | 5.33 | – | 2.629"]}, "host_crystal": {"primitive_cell_Å": ["3.1071 0.0000 0.0000", "-1.5536 2.6908 0.0000", "0.0000 0.0000 4.9789"], "supercell_matrix": [[-4, 0, 0], [1, -2, 2], [2, 5, 0]], "nearest_image_Å": 12.4, "means_over_directions_in_r²SCAN": {"optical_permittivity": 4.24, "static_permittivity": 8.23, "mean_longitudinal_optical_phonon_meV": 113}, "masses_of_one_band_and_valley_in_HSE06": {"electron": {"density_of_states": 0.3, "harmonic_mean": 0.3}, "hole": {"density_of_states": 1.6, "harmonic_mean": 0.64}}}, "run_times": ["HSE06 relaxation and search for lower electronic states in our DFT code, 3 runs (159 atoms): 16 to 21 s each on one H100.", "HSE06 in our DFT code: both charges' relaxations, the points of both curves, and the searches for lower electronic states (159 atoms): 109 s on one H100.", "HSE06 relaxation of the perfect supercell, and band edges in the primitive cell, in our DFT code (160 atoms): 16 s on one H200.", "HSE06 electron–phonon couplings with the band edges in our DFT code (159 atoms): 72 s on one H100.", "DD-r²SCAN in our DFT code: both charges' relaxations, the points of both curves, and the searches for lower electronic states (159 atoms): 124 s on one H100.", "DD-r²SCAN relaxation of the perfect supercell, and band edges in the primitive cell, in our DFT code (160 atoms): 17 s on one H200.", "HISS in our DFT code: both charges' relaxations, the points of both curves, and the searches for lower electronic states (159 atoms): 159 s on one H100.", "HISS relaxation of the perfect supercell, and band edges in the primitive cell, in our DFT code (160 atoms): 34 s on one H200.", "r²SCAN in our DFT code: both charges' relaxations, the points of both curves, and the searches for lower electronic states (159 atoms): 472 s on 32 vCPUs (AMD EPYC 9755).", "r²SCAN relaxation of the perfect supercell, and band edges in the primitive cell, in our DFT code (160 atoms): 12 s on one H200."]}